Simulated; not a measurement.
{"title": "A matched pair for the selective deposition of Ru: Ru(tmm)(CO)₃, with iPrOH as the inhibitor, on TiN(100) and on SiO₂", "precursor": "Ru(tmm)(CO)₃ [tricarbonyl(trimethylenemethane)ruthenium]", "inhibitor": "iPrOH [isopropanol]", "co-reactant": "H₂ [hydrogen]", "series": ["Selective deposition: each precursor, after iPrOH [isopropanol], on two surfaces. The first is bare TiN(100), and the second is amorphous SiO₂ with 4.1 OH per nm²", "Selective deposition: Ru(tmm)(CO)₃ [tricarbonyl(trimethylenemethane)ruthenium], after each inhibitor, on two surfaces. The first is bare TiN(100), and the second is amorphous SiO₂ with 4.1 OH per nm²"], "method": "Plane-wave PAW DFT, on periodic slabs. Learned potentials quenched any glass and proposed the poses and paths, and r²SCAN+rVV10 refined the lowest, so it gives the structures, bond lengths and charges. The other functionals' energies are single points on those structures, with hybrids only where the slab has a gap. A lower pose or path may exist, and only a few sorts of first reaction were searched. On a layer those were up to three sorts at what is left of the surface, and one attack on the inhibitor.", "known_errors": "Such calculations failed our test of whether they predict a measured selectivity. A kinetic rule, which we fixed beforehand, turned their energies into a call of growth on one surface, on the other, or with no selectivity. It was right for 22 of 50 published cases (44%), where always saying “no selectivity” is right for 25. Of the 25 selective cases it got 6 and had 3 backwards, and it called 9 of the other 25 selective. Where all the functionals agreed it was right for 19 of 38. On 24 further cases it got 11, as does that same guess. This tests the slabs, the energies and that rule together, and says nothing of any one energy's accuracy. The simpler comparisons of rates that are given here weren't tested themselves, and neither they nor the methods' agreement should be read as a forecast of whether or where a film grows. Each surface is one small, ideal patch, which is taken to stay as it is. A rate is that of the most reactive site that was found, however scarce, so a face with few such sites can seem as reactive as one with many. Steps, grain boundaries, dirt, later reactions, the precursor's decomposition in the gas and the growth of nuclei are left out, so a ratio of first steps' rates isn't a film's selectivity. This method's transition states missed our check against measurements: r²SCAN+rVV10 put 18 of 19, mostly of small molecules on silicon and metals, lower against the gas than experiments do, and was off by 0.38 eV on average (76% of their mean size, or 3.7 decades in a rate at 250 °C), and rev-vdW-DF2 by 0.30 eV (59%). A second check judged r²SCAN+rVV10's mean errors by pass marks that we fixed beforehand. Its measurements are mostly of small molecules, and its desorptions mostly of weakly bound ones, near 200 K. The 55 free-energy barriers to desorption from metals were 22% off, mostly too high, which passes, but is no better than guessing one value for all (rev-vdW-DF2 was 30% off, mostly too low, and misses). Without Au and Ag r²SCAN+rVV10's error is 32%, which would miss. The 31 on bare oxides and graphite were 18% off, which passes (rev-vdW-DF2 was 29% off, and misses). The 20 prefactors of desorption were 1.5 decades off, mostly too high, which only just passes, but is no better than guessing one value for all. The 16 free-energy barriers to a first reaction on metals were 26% off, mostly too low, which misses (rev-vdW-DF2 was 26% off, mostly too low, and misses). The 14 free-energy barriers to a layer's decomposition on metals were 51% off, mostly too high, which misses, and is no better than guessing one value for all (rev-vdW-DF2 was 50% off, and misses). The worst was four times too high, in a perfect layer that left its fragments no free site, and 3 more layers gave no value. The 10 chances that a precursor reacts at a collision were 4.2 decades off, too high in 8, which misses, and is no better than guessing one value for all (rev-vdW-DF2 was 4.0 decades off, too high in 8, and misses). About half of those references are our estimates from the dose that saturates a face, whereas the calculation is for its best site. The 12 chances that H₂ or CH₄ reacts at a collision with a metal were 1.6 decades off, too high in 12, which passes (rev-vdW-DF2 was 1.0 decades off, too high in 10, and passes). The 43 full layers' densities were 27% off, which misses. On metals the outcome was right for 42 of 43 molecules that react on heating, and 18 of 27 that leave whole, which misses. Another 5 of its slowest cases hadn't ended. No rate was checked for a precursor of Mo, Ru or Hf, on a native oxide, or for any precursor on a layer. The SiO₂ slab isn't in its lowest form. The values here count from the slab as it was prepared, unless they say otherwise.", "definitions": "Energies are electronic ones, in eV, with no zero-point term. A binding energy, a top and a reaction energy count from the surface and the molecule apart, and are negative where they lie lower. A reaction's top is its highest saddle, or what stands in for one, and its products may lie higher still. Its barrier is that top above the whole molecule's bound state, as it's given. No barrier was searched between that state and the gas or a path's start, so the desorption barrier is taken as the binding's size. A reaction's values are those of the site where its path was followed, and its product may lie lower at another. A table of the fastest reaction's rates takes each method's own fastest at each temperature. But on a layer each reaction's way in from the gas was followed too, and gives the top where it's the harder step. A layer's loss counts from the intact layer, with any co-reactant apart. It's that of one of the better-held molecules, so a weaker one may go sooner, and the last ones later. A method that has no value for it is given r²SCAN+rVV10's in the fates. Those and the uptakes are a freshly dosed layer's, before any co-reactant. A star marks what is bound to the surface, and ·H a molecule or ligand that has taken up a hydrogen.", "rates": {"about": "Rates are by transition-state theory, from each named method's energies on r²SCAN+rVV10's structures, with a value for each temperature. The spread is the range of the methods' logarithms. rev-vdW-DF2 and optB88-vdW are close kin, so their agreement shows little. Gases are ideal, with their translation, rigid rotation, symmetry number and spin. Calculated vibrations are r²SCAN+rVV10's harmonic ones, of the whole molecule and of the surface's light atoms that it engages. A small imaginary one counts as real, and any under 50 cm⁻¹ is raised to that. Estimated vibrations come from a rule of ours, which turns a gas's rigid motions into soft vibrations and is fitted to calculated ones, so their prefactors are only typical ones. On 919 calculated states, most of them outside that fit, it misses the free energy's thermal part by 12% on average (about 13-fold in a rate at 280 °C), and by far more with bulky ligands, so it's shifted to match a like calculated state where there is one. For a bulky precursor that is bonded or reacting on an insulator's layer, that shift instead comes from fits of ours to how tightly its structure is held, made on about 4,000 calculated states. With each face left out in turn, they miss those states' thermal part by 5% on average (about threefold in a rate at 250 °C). They're less sure in the most crowded states, and at a top that is no saddle. On a conductor's layer the same fits are used, and are less sure, since they were made on insulators. They're corrected there by half of their mean miss on the clean face, for that precursor or else for others. Every site is taken to cover 0.2 nm², to match the calculated one, to ignore its neighbours and to trap each molecule that strikes it while it's empty. Desorption follows from that by detailed balance. “At once” marks a constant over kT/h, about 10¹³ s⁻¹, where this theory fails and no spread is given. A reaction's rate is how fast an unreacted site is converted for good, if that were its only reaction. A product can fall back until its by-product leaves, or until a further step uses it up, which is assumed to take a second. Only the time that a site spends unreacted is counted, so a rate can exceed that step's. A layer's group that leaves as a molecule counts as lost only once it's in the gas. An H atom that splits off an arriving molecule on a metal is assumed not to return. The rate includes the wait for a molecule, so it can't exceed the collisions, and methods that all reach that limit may still differ on the barrier. Tunnelling, other conformers and a weakly bound molecule's free gliding are left out, so the spread isn't the whole error. These are single steps on an ideal face, and not rates of growth.", "celsius": [150, 250, 350], "pressures_Pa": {"precursor": 10, "inhibitor": 100, "co-reactant": 100}}, "surfaces": {"TiN(100)": {"is": "bare TiN(100)", "work_function_eV": {"r²SCAN+rVV10": 2.79}}, "SiO₂": {"is": "amorphous SiO₂ with 4.1 OH per nm²", "note": "This is one patch of 1.5 nm² of one glass, whose sites differ from each other and from other patches'. It has strained small rings, and hollows about 5 Å deep.", "its_form_here": "These are the values of another form of the surface, 0.02 eV below the prepared one in r²SCAN+rVV10, to which it relaxed once a molecule was taken off.", "slab's_band_edges_from_the_vacuum_eV": {"r²SCAN+rVV10": {"highest_filled": -7.92, "lowest_empty": -1.73}, "HSE06-D3(BJ)": {"highest_filled": -8.86, "lowest_empty": -1.55}}}}, "precursor_on_the_clean_surfaces": {"TiN(100)": {"cell": "1.16 nm², 104 atoms before the gas, 3×3 k-points and 540 eV", "whole_molecule": {"held_by": "2 bonds between its C and the face's Ti and 3 bonds between its O and the face's Ti", "shortest_distances_Å": {"its C to the face's Ti": 2.13, "its O to the face's Ti": 2.13}, "its_most_stretched_bond": "C–O, by 8%", "bader_charge_of_the_bound_molecule_e": -1.15, "binding_energy_eV": {"r²SCAN+rVV10": -1.53, "rev-vdW-DF2": -1.04, "optB88-vdW": -1.26, "spread": "0.49 eV (32%)"}, "vibrations": "calculated", "desorption": {"log10_prefactor_per_second_at_250_C": 19.3, "log10_rate_constant_per_second": {"r²SCAN+rVV10": [1.7, 7.4], "rev-vdW-DF2": [7.6, 9.9, 11.4], "optB88-vdW": [5.0, 7.8, 9.6]}}}, "fastest_reaction_by_r²SCAN+rVV10_at_250_C": {"equation": "Ru(tmm)(CO)₃ → Ru(tmm)(CO)₂* + CO*", "doubts": ["Some of these results are doubtful; see the notes after them."], "sort": "scission of its Ru–CO bond", "lengths_at_its_top_Å": {"Ru–C, parting": 2.74}, "bader_charge_of_the_gas's_atoms_at_its_end_e": -1.15, "reaction_energy_eV": {"r²SCAN+rVV10": -1.75, "rev-vdW-DF2": -1.32, "optB88-vdW": -1.57, "spread": "0.43 eV (25%)"}, "vibrations": "calculated", "log10_prefactor_per_second_at_250_C": 13.1, "notes_on_the_results": {"doubts": ["By r²SCAN+rVV10 at 250 °C its product mostly falls back, so its rate rests on the assumed further step, and would be higher if that is quicker, as when its parts move apart on the metal or one of them desorbs.", "Its reaction energy is that of a lower form of the product, to which no way was calculated."]}}, "other_reactions": [{"equation": "Ru(tmm)(CO)₃ → RuC₇H₆O₃*, with new covalent bonds", "r²SCAN+rVV10": {"reaction_energy_eV": -1.32}, "notes_on_the_results": {"doubts": ["At 250 °C its product mostly falls back."]}}, {"equation": "Ru(tmm)(CO)₃ → C₇H₅O₃Ru* + H*, by C–H scission, with the H going to the face's N", "r²SCAN+rVV10": {"reaction_energy_eV": 0.11}, "notes_on_the_results": {"doubts": ["At 250 °C its product mostly falls back."]}}]}, "SiO₂": {"cell": "1.45 nm², 101 atoms before the gas, 1×1 k-points and 540 eV", "whole_molecule": {"held_by": "1 hydrogen bond between its O and the face's H", "shortest_distances_Å": {"its O to the face's H": 2.04}, "bader_charge_of_the_bound_molecule_e": 0.04, "binding_energy_eV": {"r²SCAN+rVV10": -0.86, "rev-vdW-DF2": -0.73, "optB88-vdW": -1.06, "HSE06-D3(BJ)": -0.93, "ωB97M-V": -0.89, "spread": "0.33 eV (38%)"}, "vibrations": "calculated", "desorption": {"log10_prefactor_per_second_at_250_C": 17.6, "log10_rate_constant_per_second": {"r²SCAN+rVV10": [8.8, 10.5, 11.6], "rev-vdW-DF2": [10.3, 11.7, 12.7], "optB88-vdW": [6.3, 8.5, 9.9], "HSE06-D3(BJ)": [7.9, 9.8, 11.0], "ωB97M-V": [8.4, 10.2, 11.4], "spread": [4.0, 3.2, 2.8]}}}, "fastest_reaction_by_r²SCAN+rVV10_at_250_C": {"equation": "O–H* + Ru(tmm)(CO)₃ → O–Ru(CO)₃(tmm·H)*", "doubts": ["Some of these results are doubtful; see the notes after them."], "sort": "addition of the face's O–H to its tmm ligand and its Ru", "lengths_at_its_top_Å": {"O–H, parting": 1.51, "H–C, forming": 1.3, "Ru–O, forming": 3.41}, "bader_charge_of_the_gas's_atoms_at_its_end_e": 0.73, "reaction_energy_eV": {"r²SCAN+rVV10": -1.23, "rev-vdW-DF2": -1.05, "optB88-vdW": -1.39, "HSE06-D3(BJ)": -1.19, "ωB97M-V": -1.33, "spread": "0.34 eV (28%)"}, "vibrations": "calculated", "log10_prefactor_per_second_at_250_C": 12.0, "notes_on_the_results": {"doubts": ["By r²SCAN+rVV10 at 250 °C its product mostly falls back, so its rate rests on the assumed further step, and would be higher if that is quicker.", "Its reaction energy is that of a lower form of the product, to which no way was calculated."]}}, "other_reactions": [{"equation": "Ru(tmm)(CO)₃ → Ru(tmm)(CO)₂* + CO", "doubts": ["Some of these results are doubtful; see the notes after them."], "r²SCAN+rVV10": {"reaction_energy_with_the_by_product_in_the_gas_eV": 0.93}, "notes_on_the_results": {"doubts": ["Its saddle is very loose, or another motion's."]}}]}}, "inhibitor_on_the_clean_surfaces": {"TiN(100)": {"cell": "1.16 nm², 104 atoms before the gas, 3×3 k-points and 540 eV", "doubts": ["Some of these results are doubtful; see the notes after them."], "whole_molecule": {"held_by": "1 bond between its O and the face's Ti and 1 hydrogen bond between its H and the face's N", "shortest_distances_Å": {"its O to the face's Ti": 2.26, "its H to the face's N": 2.25}, "bader_charge_of_the_bound_molecule_e": -0.03, "binding_energy_eV": {"r²SCAN+rVV10": -0.95, "rev-vdW-DF2": -0.82, "optB88-vdW": -0.92, "spread": "0.13 eV (14%)"}, "vibrations": "calculated", "desorption": {"log10_prefactor_per_second_at_250_C": 16.8, "log10_rate_constant_per_second": {"r²SCAN+rVV10": [6.8, 8.7, 10.0], "rev-vdW-DF2": [8.3, 9.9, 11.0], "optB88-vdW": [7.1, 8.9, 10.2], "spread": [1.5, 1.2, 1.0]}}}, "fastest_reaction_by_r²SCAN+rVV10_at_250_C": {"equation": "iPrOH → OiPr* + H*, by O–H scission, with the H going to the face's N", "doubts": ["Some of these results are doubtful; see the notes after them."], "sort": "scission of its O–H bond at the face's N", "lengths_at_its_top_Å": {"O–H, parting": 1.27, "H–N, forming": 1.26}, "bader_charge_of_the_gas's_atoms_at_its_end_e": -0.27, "vibrations": "calculated", "log10_prefactor_per_second_at_250_C": 12.8, "notes_on_the_results": {"doubts": ["By r²SCAN+rVV10 at 250 °C its H could return within a second, so its rate holds only if that H is carried off."]}}, "other_reactions": [{"equation": "iPrOH → C₃H₇O* + H*, by C–H scission, with the H going to the face's N", "notes_on_the_results": {"doubts": ["At 250 °C its product mostly falls back."]}}, {"equation": "iPrOH → C₃H₇O* + H*, by C–H scission, on the face's metal atoms", "doubts": ["Some of these results are doubtful; see the notes after them."], "notes_on_the_results": {"doubts": ["Its reaction energy is that of a lower form of the product, to which no way was calculated."]}}], "notes_on_the_results": {"doubts": ["The program warned of the electronic state or energy of the bound molecule (density in vacuum)."]}}, "SiO₂": {"cell": "1.45 nm², 101 atoms before the gas, 1×1 k-points and 540 eV", "whole_molecule": {"held_by": "1 hydrogen bond between its O and the face's H and 1 hydrogen bond between its H and the face's O", "shortest_distances_Å": {"its O to the face's H": 1.59, "its H to the face's O": 1.89}, "bader_charge_of_the_bound_molecule_e": 0.05, "binding_energy_eV": {"r²SCAN+rVV10": -1.09, "rev-vdW-DF2": -1.05, "optB88-vdW": -1.22, "HSE06-D3(BJ)": -1.11, "ωB97M-V": -1.06, "spread": "0.17 eV (16%)"}, "vibrations": "calculated", "desorption": {"log10_prefactor_per_second_at_250_C": 17.3, "log10_rate_constant_per_second": {"r²SCAN+rVV10": [7.8, 9.3], "rev-vdW-DF2": [5.9, 8.1, 9.6], "optB88-vdW": [3.9, 6.5, 8.2], "HSE06-D3(BJ)": [5.2, 7.5, 9.1], "ωB97M-V": [5.8, 8.0, 9.5]}}}, "fastest_reaction_by_r²SCAN+rVV10_at_250_C": {"equation": "OH* + iPrOH → OiPr* + H₂O", "sort": "condensation of its O–H with the face's O–H group", "lengths_at_its_top_Å": {"O–H, parting": 1.16, "Si–O, forming": 1.79, "H–O, forming": 1.2}, "reaction_energy_with_the_by_product_in_the_gas_eV": {"r²SCAN+rVV10": -0.15, "rev-vdW-DF2": -0.14, "optB88-vdW": -0.22, "HSE06-D3(BJ)": -0.16, "ωB97M-V": -0.19, "spread": "0.08 eV (53%)"}, "desorption_barrier_of_the_by_product_eV": "The products lie under 0.1 eV higher apart than where the path ended, which may be a strained state.", "vibrations": "calculated", "log10_prefactor_per_second_at_250_C": 11.5}, "other_reactions": [{"equation": "iPrOH → OiPr* + H*, by O–H scission, opening one of the face's Si–O bonds", "doubts": ["Some of these results are doubtful; see the notes after them."], "notes_on_the_results": {"doubts": ["At 250 °C its product mostly falls back.", "A stretch of its way has no located saddle, and a higher one may lie there.", "A path with a saddle 0.37 eV lower was passed over, for its poorer product or its other stages."]}}]}}, "inhibitor_layers": {"TiN(100)": {"form": "a layer of C₃H₇O from iPrOH, held by O–Ti bonds (iPrOH → C₃H₇O* + ½ H₂)", "doubts": ["Some of these results are doubtful; see the notes after them."], "molecules_in_the_cell": 9, "molecules_per_nm2": 5.0, "bonds_to_the_face": {"O–Ti": {"for_each_molecule": 1.0, "mean_Å": 1.83}}, "share_of_the_face_hidden_from_above": 0.98, "widest_opening_from_above_Å": 0.6, "widest_opening_with_one_missing_Å": 2.5, "energy_of_adding_the_first_eV": {"r²SCAN+rVV10": -1.5, "rev-vdW-DF2": -1.26, "optB88-vdW": -1.45, "spread": "0.24 eV (16%)"}, "loss_by_heat": {"equation": "C₃H₇O* → C₃H₇* + O*", "doubts": ["Some of these results are doubtful; see the notes after them."], "vibrations": "calculated and estimated", "log10_rate_of_crossing_its_top_per_molecule_per_second": {"r²SCAN+rVV10": [-5.8, -2.1, 0.4], "rev-vdW-DF2": [-6.8, -2.9, -0.2], "optB88-vdW": [-1.8, 0.7]}, "notes_on_the_results": {"doubts": ["By r²SCAN+rVV10 at 250 °C its product mostly falls back, so its rate of crossing is an upper limit on its decomposing by this path.", "In C₃H₇O* → C₃H₇* + O* nothing was followed to the gas. Its products lie where the path ended, which may be far above their lowest places. So the molecule may decompose nearly as fast as it crosses that top."]}}, "loss_by_H₂": {"equation": "C₃H₇O* + H₂ → iPrOH + H*", "note": "In r²SCAN+rVV10 its top is crossed far faster than this, and the rate is set by the escape of what leaves.", "reaction_energy_with_the_by_product_adsorbed_eV": {"r²SCAN+rVV10": 0.64, "rev-vdW-DF2": 0.63, "optB88-vdW": 0.68, "spread": "0.05 eV (8%)"}, "reaction_energy_with_the_by_product_in_the_gas_eV": {"r²SCAN+rVV10": 1.73, "rev-vdW-DF2": 1.49, "optB88-vdW": 1.72, "spread": "0.24 eV (14%)"}, "vibrations": "calculated", "log10_rate_per_molecule_per_second": {"r²SCAN+rVV10": [-12.1, -8.1], "rev-vdW-DF2": [-9.3, -5.8, -3.5], "optB88-vdW": [-12.1, -8.0]}, "notes_on_the_results": {"doubts": ["This is of H₂'s binding. No bound state of the whole molecule was found."]}}, "notes_on_the_results": {"doubts": ["The program warned of the cell with 4 molecules (density in vacuum).", "The program warned of the cell with 5 molecules (density in vacuum).", "The program warned of the cell with 6 molecules (density in vacuum).", "The program warned of the cell with 7 molecules (density in vacuum).", "The program warned of the cell with 8 molecules (density in vacuum).", "The program warned of the cell with 9 molecules (density in vacuum).", "The program warned of the layer with a hole (density in vacuum)."]}}, "SiO₂": {"form": "a layer of C₃H₇O and H from iPrOH, held by O–Si bonds, in which each molecule has opened one of the face's own bonds (iPrOH → C₃H₇O* + H*)", "doubts": ["Some of these results are doubtful; see the notes after them."], "molecules_in_the_cell": 2, "molecules_per_nm2": 1.4, "height_Å": 3.8, "bonds_to_the_face": {"O–Si": {"for_each_molecule": 1.0, "mean_Å": 1.61}}, "hydrogen_bonds": {"the face's O–H to its O": {"for_each_molecule": 0.5, "mean_Å": 1.75}}, "share_of_the_face_hidden_from_above": 0.33, "widest_opening_from_above_Å": 7.3, "widest_opening_with_one_missing_Å": 10.6, "face's_protons_left_in_the_cell": {"O–H": 8}, "energy_of_adding_the_first_eV": {"r²SCAN+rVV10": -1.43, "rev-vdW-DF2": -1.35, "optB88-vdW": -1.52, "HSE06-D3(BJ)": -1.41, "ωB97M-V": -1.42, "spread": "0.17 eV (12%)"}, "notes_on_the_results": {"doubts": ["By r²SCAN+rVV10 this form wouldn't be taken up in 100 s at 100 Pa and then stay for a second, between 100 and 300 °C, so the layer may not form.", "The layer that we call full hides 33% of the face, not counting the face's own groups, and has an opening 7.3 Å wide. One more molecule can be added, and only our criterion on its energy stops the layer there.", "Its first molecule's energy is -1.43 eV in r²SCAN+rVV10, where the separate calculation of its reactions on the clean face gave -0.89, at another site or in another pose or cell.", "The layer with a hole lies 0.8 eV above the best packing of as many molecules, and one of its face's atoms is 3.2 Å from its place on the clean face. So the hole may be more reactive than a site that was never filled."]}}}, "precursor_on_a_full_layer": {"TiN(100)": {"note": "These take the layer as given, though r²SCAN+rVV10 doesn't show it to stay at 350 °C.", "cell": "1.78 nm², with 259 atoms in the slab and its layer, 2×2 k-points and a cutoff of 540 eV", "not_searched": ["The clean face's reaction Ru(tmm)(CO)₃ → C₇H₅O₃Ru* + H*, by C–H scission, with the H going to the face's N wasn't searched here.", "The clean face's reaction Ru(tmm)(CO)₃ → RuC₇H₆O₃*, with new covalent bonds wasn't searched here."], "whole_molecule": {"held_by": "no bond or hydrogen bond, going by distances", "shortest_distances_Å": {"its C to an inhibitor's H": 2.78}, "height_of_its_Ru_above_the_undisturbed_layer's_highest_heavy_atom_Å": 3.3, "bader_charge_of_the_bound_molecule_e": -0.01, "binding_energy_eV": {"r²SCAN+rVV10": -0.47, "rev-vdW-DF2": -0.38, "optB88-vdW": -0.57, "spread": "0.19 eV (40%)"}, "vibrations": "estimated", "desorption": {"log10_rate_constant_per_second": {"r²SCAN+rVV10": ["at once", "at once", "at once"], "rev-vdW-DF2": ["at once", "at once", "at once"], "optB88-vdW": [12.1, "at once", "at once"]}}}, "fastest_reaction_by_r²SCAN+rVV10_at_250_C": {"equation": "Ru(tmm)(CO)₃ → Ru(tmm)(CO)₂* + CO*", "doubts": ["Some of these results are doubtful; see the notes after them."], "sort": "scission of its Ru–CO bond", "lengths_at_its_top_Å": {"Ru–C, parting": 3.08}, "reaction_energy_eV": {"r²SCAN+rVV10": 0.71, "rev-vdW-DF2": 0.86, "optB88-vdW": 0.57, "spread": "0.29 eV (41%)"}, "vibrations": "estimated", "log10_prefactor_per_second_at_250_C": 12.7, "notes_on_the_results": {"doubts": ["By r²SCAN+rVV10 at 250 °C its product mostly falls back, so its rate rests on the assumed further step, and would be higher if that is quicker."]}}}, "SiO₂": "It wasn't calculated, since this layer isn't shown to stay at any of these temperatures, by any of the methods."}, "precursor_on_a_layer_with_one_molecule_missing": {"TiN(100)": {"note": "These take the layer as given, though r²SCAN+rVV10 doesn't show it to stay at 350 °C.", "cell": "1.78 nm², with 248 atoms in the slab and its layer, 2×2 k-points and a cutoff of 540 eV", "not_searched": ["The clean face's reaction Ru(tmm)(CO)₃ → C₇H₅O₃Ru* + H*, by C–H scission, with the H going to the face's N wasn't searched here.", "The clean face's reaction Ru(tmm)(CO)₃ → RuC₇H₆O₃*, with new covalent bonds wasn't searched here."], "whole_molecule": {"held_by": "no bond or hydrogen bond, going by distances", "shortest_distances_Å": {"its O to an inhibitor's H": 2.53}, "height_of_its_Ru_above_the_undisturbed_layer's_highest_heavy_atom_Å": 1.9, "bader_charge_of_the_bound_molecule_e": -0.02, "binding_energy_eV": {"r²SCAN+rVV10": -0.58, "rev-vdW-DF2": -0.47, "optB88-vdW": -0.73, "spread": "0.26 eV (45%)"}, "vibrations": "estimated", "desorption": {"log10_rate_constant_per_second": {"r²SCAN+rVV10": [12.0, "at once", "at once"], "rev-vdW-DF2": ["at once", "at once", "at once"], "optB88-vdW": [10.1, 11.6, 12.5]}}}}, "SiO₂": "It wasn't calculated, since this layer isn't shown to stay at any of these temperatures, by any of the methods."}, "comparison": {"about": "These are calculated steps on ideal slabs, and no forecast of whether or where a film grows, even where the methods agree. A rule that we built on such steps called 22 of 50 published cases of selective deposition rightly (44%), where always saying “no selectivity” gets 25. What follows comes from the same states as the rates above. The precursor's uptake is how often an empty site gains it for at least a second. Where the bound molecule stays that long, every collision is assumed to count, less any that a calculated saddle before that state turns back. Otherwise it's the collisions times the chance of its likeliest reaction that leaves its central atom there. It has a range where a product can fall back or carry that atom off, or where the whole molecule, if it ignored its neighbours, would fill most sites but leaves within a second, as the further step that uses that state up takes a second or no time. Where r²SCAN+rVV10 has a by-product leave within that second, its calculated exit is the further step, and gives no range. By our own criterion the inhibitor stays where a lone molecule takes the layer's form within 100 s at 100 Pa, and then can't return to the gas within a second. A form that loses an H to a metal, or an acidic one to a bare metallic nitride's N or a metal's adsorbed O (whose hop to the metal is assumed), stays instead unless it's over 0.2 eV uphill in free energy, with that H adsorbed or gone as H₂ at 0.1 Pa, and always where we lack the H's energy. The layer is then taken to be complete, unless heat removes one of its molecules, or takes one over the top of a scission on a metal (other than a β hydrogen's), within a second, which may only thin it, and the precursor then has no rate. Nor has it where a form that wouldn't last crosses such a top, or loses one of two fragments other than H, sooner than it returns to the gas. Otherwise, where no form stays the surface is taken to be clean, though a few molecules may still break there, and where only another form does, whose layer wasn't calculated, the precursor has no rate. A layer is full by our own cut-off on what a further molecule gains, and a missing molecule's site is as it was before the inhibitor came. Further bonds, cross-links and reactions of a molecule's leftover ligands are left out, and only a few sorts of loss were searched. A form that has given off a by-product is assumed not to return, though on a hydroxylated oxide it might, by taking a neighbouring OH's proton.", "the_inhibitor's_fate": {"TiN(100)": {"r²SCAN+rVV10": ["stays", "stays", "may decompose"], "rev-vdW-DF2": ["stays", "stays", "stays"], "optB88-vdW": ["stays", "stays", "may decompose"]}, "SiO₂": {"r²SCAN+rVV10": ["doesn't stay by the paths that were found", "doesn't stay by the paths that were found", "has no known fate (its layer's energies and a lone molecule's disagree)"], "rev-vdW-DF2": ["doesn't stay by the paths that were found", "doesn't stay by the paths that were found", "has no known fate (its layer's energies and a lone molecule's disagree)"], "optB88-vdW": ["doesn't stay by the paths that were found", "has no known fate (its layer's energies and a lone molecule's disagree)", "has no known fate (its layer's energies and a lone molecule's disagree)"], "HSE06-D3(BJ)": ["doesn't stay by the paths that were found", "doesn't stay by the paths that were found", "doesn't stay by the paths that were found"], "ωB97M-V": ["doesn't stay by the paths that were found", "doesn't stay by the paths that were found", "doesn't stay by the paths that were found"]}}, "log10_of_the_precursor's_uptake_on_TiN(100)_over_that_on_SiO₂": {"without the inhibitor": {"r²SCAN+rVV10": [7.6, "6.8 to 8.0", "3.2 to 9.5"], "rev-vdW-DF2": ["5.3 to 7.1", "2.6 to 7.3", "0.3 to 8.0"], "optB88-vdW": [4.2, "1.8 to 5.7", "-0.4 to 6.8"], "spread": [3.4, 5.0, 3.6]}}, "at_250_C": {"without the inhibitor": "By r²SCAN+rVV10, on TiN(100) the precursor is taken up by reacting (Ru(tmm)(CO)₃ → Ru(tmm)(CO)₂* + CO*), at about 10^3 s⁻¹, or at about 10^4 s⁻¹ if the product of another path (Ru(tmm)(CO)₃ → RuC₇H₆O₃*, with new covalent bonds), which can fall back, is used up at once. On SiO₂ the precursor is taken up by reacting (O–H* + Ru(tmm)(CO)₃ → O–Ru(CO)₃(tmm·H)*), at about 10^-4 s⁻¹. Its calculated uptake is at least tenfold faster on TiN(100) by all 3 methods."}}, "run_times": {"about": "Measured hours of all the calculations that this pair draws on, most of which other records share. A card is a GPU.", "programs": ["dft", "dft", "PET-MAD-S 1.6.0", "dft-python", "simple-dftd3 1.7"], "r²SCAN+rVV10": {"core_hours": 2773.92}, "rev-vdW-DF2": {"core_hours": 212.06}, "optB88-vdW": {"core_hours": 289.3}, "HSE06-D3(BJ)": {"core_hours": 8.14, "card_hours": 0.09}, "ωB97M-V": {"core_hours": 14.61, "card_hours": 0.19}, "searches, and other runs": {"core_hours": 995.69, "card_hours": 0.28}}}